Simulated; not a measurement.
{"formula": "La4RuCu", "space_group": "C2/c", "property": "optical response and colour of a metal", "method": {"name": "r²SCAN", "program": "dft", "known_error": "In our tests on 21 metals, its reflectance near 633 nm missed the measured one by 4 percentage points in the median, but by 19 to 28 in copper, TiN and AuAl₂, and in an earlier test by 38 in VN."}, "notes": ["The spectrum is that of independent particles, without local fields or spin–orbit coupling. The free electrons' damping isn't calculated, but taken as 0.1 eV. The transitions between bands are smeared by 0.1 eV, and their lifetimes, which would smooth peaks and dips, are left out.", "A reflectance is a flat surface's at normal incidence, and the colour is that of its mirror reflection in daylight. They and ε are means over polarisations. The film is free-standing and has that mean ε, and the sunlight is AM1.5G. The sphere is far smaller than the wavelength, and a value for a range is a mean over photon energy.", "r²SCAN misplaces the f levels of La, so the transitions from or to them are unreliable.", "The lowest plasmon is taken as the first energy at which ε₁ rises through zero with an ε₂ under 2, or under 5 if that zero is sharp. The strongest peak of energy loss can lie far higher. Over 8 eV ε₁ often grazes zero, so the plasmon can be many eV wide, and another zero could have counted. Its energy hasn't been tested against measurement."], "structure": {"cell": {"a": 8.969, "b": 13.796, "c": 6.398, "beta": 120.7}, "sites": [["La", "8f", 0.1205, 0.1859, 0.0841], ["La", "8f", 0.2148, 0.4328, 0.311], ["Ru", "4e", 0, 0.0085, 0.25], ["Cu", "4e", 0, 0.6241, 0.25]], "relaxed_in": "r²SCAN", "starting_structure": "a calculated one from the Alexandria database"}, "values": {"unscreened_plasma_energy_of_free_electrons_eV": 2.37, "least_unscreened_plasma_energy_over_polarisations_eV": 2.21, "polarisation_of_plasmon_and_onset": "in the direction in which the crystal conducts best", "lowest_plasmon_eV": 10.28, "interband_onset_eV": null, "reflectance_percent": {"450 nm": 56, "550 nm": 57, "633 nm": 59, "650 nm": 60}, "permittivity_at_633_nm": {"ε1": -5.5, "ε2": 19}, "interband_ε2": {"0.5 eV": 100, "0.75 eV": 61, "1 eV": 48, "1.25 eV": 37, "1.5 eV": 28, "2 eV": 19, "3 eV": 12, "5 eV": 6.5}, "plasmonic_quality_−ε1/ε2_at_633_nm": 0.28, "colour_CIELAB": {"L*": 81, "a*": 0, "b*": 2, "C*": 2}, "sunlight_absorbed_by_an_opaque_piece_percent": 37, "daylight_through_a_10_nm_film_percent": 23, "width_of_hyperbolic_range_eV": 0.0, "absorption_of_a_small_sphere_in_water_um2_per_um3": {"400 to 700 nm": 17, "700 to 1350 nm": 4.4}, "mean_interband_ε2_from_800_to_2500_nm": 51}, "ground_state": {"method": "r²SCAN", "program": "dft", "energy_above_hull_meV_per_atom": 72, "magnetic_order": "none"}, "notes_on_the_results": {"notes": ["The free electrons' plasma energy is 2.37 eV (2.6 at 3° from c, 2.3 along b and 2.2 nearly perpendicular to the bc plane). The plasmon is given for light polarised in the direction in which the crystal conducts best. With the transitions between bands, the lowest plasmon lies at 10.28 eV, where that polarisation's ε₁ rises through zero and ε₂, with the free electrons' part, is 0.66.", "For light polarised in the direction in which the crystal conducts best, the ε₂ of the transitions between bands is already over 1 at 0.3 eV, the lowest energy that is looked at, so no onset is given. A clear window, in which it stays under 1 just above the plasmon, is looked for only where the plasmon lies under 5 eV.", "At 633 nm, depending on the polarisation, the reflectance runs from 57 to 62%, a contrast of 6 points by the unrounded values.", "The absorption of a small sphere of it in water has no strong, clear peak between 0.5 and 5 eV, but rises to 82 μm² per μm³ by 5 eV. The sphere's plasmon needs ε₁ near −3.5 and a small ε₂."]}, "run_times": {"this_property": ["r²SCAN single point with independent-particle optics (12 atoms, 192 k-points, 48-point k-mesh for the optics, 279 bands, k·p interpolation between the k-points): 89 s on 16 vCPUs (AMD EPYC)."]}}